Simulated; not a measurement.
{"material": "amorphous SiO₂/largely crystalline HfO₂ with an oxide layer of 75% Th and 25% B", "family": "dipole layers between amorphous silica and largely crystalline hafnia", "design": {"dopant": "B", "codopant": "Th", "share": 75}, "added_cations_1e14_per_cm2": {"B": 1.81, "Th": 5.44}, "method": "Learned potentials made this structure. NEP89 quenched the two films, and PET-MAD relaxed them, and then, with every mass set to 25 u, melted the middle of the stack at 5000 K, held it at 3200 K for 4.5 ps, cooled it to 1400 K in 9 ps and then to 100 K, and relaxed it. r²SCAN at 500 eV (PAW, Γ point, dipole correction) then relaxed it for up to 12 steps, towards 0.12 eV/Å. Atoms tagged 0 stayed where the potentials put them, and those tagged 2 moved as one body. The undoped stacks' and crystalline oxides' values were calculated beforehand in the DFT code, with the same PAW files. A threshold shift is the vacuum step of a blank, which is the same stack with a layer of HfO₂, less this stack's.", "check_against_measurements": "This method missed its check: for six elements, differences between mean shifts were 0.32 V off, where 0.25 was allowed and predicting no change gives 0.44. That supports a large change's direction, and not its size. The other quantities are unchecked. No measured shift was compared for B. No measured shift was compared for Th.", "limits": "There is no silicon channel, gate metal or fixed charge, and the layer was put at the interface by hand. The potentials have no explicit long-range electrostatics. PET-MAD's energies favour large dipoles more than r²SCAN's do, so it probably exaggerates differences between layers. The slab's free faces can set its gap. The melt's height is fixed by an assumed volume for each oxide, which the added thickness mostly repeats.", "note": "This is one small glass. Its step scatters from glass to glass by 0.6 to 1.2 V, depending on the layer, so only the mean of many is a prediction. A state's shares are as the DFT code divides it among the atoms, and another division would give other shares.", "zero_of_the_shifts": "The blank only adds HfO₂ to HfO₂, which should shift nothing, yet its vacuum step lies 0.26 ± 0.05 V from that of the stack with no layer, for an unknown cause. So the zero of these shifts is unsure by about that much, and those from the blank were mostly more negative than the measured ones.", "threshold_shift_of_all_cells_V": {"mean": -0.376, "standard_error": 0.064, "cells": 128, "mean_from_the_stack_with_no_layer": -0.111}, "r2SCAN": {"vacuum_step_hafnia_less_silica_eV": -0.958, "slab_gap_eV": 4.22, "highest_filled_state_shares": {"O": 0.94, "Si": 0.0, "Hf": 0.05, "B": 0.0, "Th": 0.01}, "lowest_empty_state_shares": {"O": 0.39, "Si": 0.0, "Hf": 0.6, "B": 0.0, "Th": 0.01}, "threshold_shift_V": -0.664, "largest_force_left_eV_per_angstrom": 0.052, "dopants": {"B": {"effective_coordination_number": 2.99, "oxygen_bond_angstrom": 1.376, "share_of_its_oxygens_on_Si": 0.5, "share_of_its_oxygens_on_Hf": 0.17}, "Th": {"effective_coordination_number": 5.2, "oxygen_bond_angstrom": 2.32, "share_of_its_oxygens_on_Si": 0.37, "share_of_its_oxygens_on_Hf": 0.63}}, "Si_O_Si_bridges": 41, "oxygens_on_one_Si": 14, "O_O_bonds": 0}, "structure_from_the_learned_potentials": {"cell_angstrom": [10.5, 10.5, 29.0], "elements": "O Si O Si O O O Si Si Si Si O O O O O O O Si O O O O O O O O Si Si O O O Si Si Si Si O O O O O Si O Si Si O O Si O O O Si Si Si O O Si O O O O O O O O O O Si Si O O Si O O O O Hf O Hf O Hf O O O O O O O Hf O O O O Hf O Hf Hf Hf Hf Hf O O O O O O O O Hf Hf O O O O O O O O Hf Hf O O Hf O Hf O O Hf O Hf O Hf O O Hf O Hf O Hf Hf O Hf O O O O B O B O O O Th Th O O O Th O O Th O O Th Th O O", "tags": "11100011011101111000110011011101001011001111000111100000000100000100000112211211111112122112122122112222121111211122211212222222211211212212112211111111111111111111111", "positions_angstrom": [[9.775, 3.495, 10.175], [5.129, 2.693, 13.505], [7.335, 2.429, 9.961], [8.991, 2.382, 6.159], [5.299, 9.043, 7.058], [9.316, 6.219, 5.073], [2.692, 0.02, 12.506], [10.287, 10.306, 10.305], [4.609, 7.704, 7.641], [0.372, 4.71, 9.982], [4.766, 9.748, 16.839], [3.155, 1.728, 10.489], [9.418, 9.768, 7.42], [1.365, 0.01, 9.936], [7.503, 5.071, 9.772], [2.384, 6.93, 10.663], [4.116, 5.217, 9.531], [3.86, 3.095, 7.946], [1.38, 1.75, 6.518], [6.755, 5.609, 5.065], [3.591, 2.354, 13.119], [4.542, 7.715, 9.27], [10.026, 8.776, 5.072], [5.055, 3.831, 5.806], [4.577, 0.671, 17.601], [9.13, 0.695, 9.518], [8.08, 2.36, 7.513], [3.943, 6.634, 10.325], [8.097, 5.234, 13.155], [4.655, 6.552, 11.752], [10.437, 7.407, 7.27], [3.627, 9.116, 15.848], [5.292, 5.45, 5.739], [2.692, 6.386, 6.09], [2.585, 0.847, 9.24], [8.342, 5.941, 8.698], [10.275, 4.721, 17.839], [9.92, 5.803, 9.247], [0.071, 2.704, 6.431], [8.96, 0.892, 5.454], [1.728, 4.176, 9.289], [2.66, 1.591, 12.045], [0.823, 5.325, 11.439], [5.287, 5.847, 13.068], [9.948, 10.167, 5.922], [8.339, 5.241, 7.258], [8.464, 3.611, 5.24], [7.805, 1.351, 8.799], [10.077, 8.762, 9.763], [10.02, 10.305, 11.902], [6.195, 9.937, 16.11], [4.161, 2.634, 6.424], [5.199, 0.071, 7.573], [8.218, 5.172, 5.639], [0.951, 0.298, 5.92], [2.693, 2.35, 5.752], [10.4, 7.28, 5.64], [2.547, 5.174, 7.183], [3.906, 0.121, 8.551], [7.988, 4.334, 14.468], [8.208, 7.57, 8.539], [5.4, 6.366, 7.106], [3.919, 6.022, 5.056], [6.625, 0.3, 8.28], [1.715, 1.569, 8.081], [1.177, 2.213, 12.221], [4.995, 1.237, 6.447], [9.597, 8.398, 8.27], [3.162, 4.442, 8.511], [3.12, 7.67, 6.984], [1.366, 6.71, 5.238], [8.167, 3.722, 10.446], [3.067, 9.987, 19.777], [1.813, 9.743, 23.94], [1.814, 6.245, 23.944], [8.11, 4.015, 19.667], [3.712, 4.13, 19.801], [1.811, 2.742, 23.941], [4.19, 8.243, 19.799], [9.338, 6.285, 13.092], [1.459, 0.801, 19.507], [0.168, 9.829, 20.312], [8.76, 10.213, 16.552], [5.326, 6.279, 20.174], [2.92, 7.218, 18.56], [4.218, 4.495, 21.931], [1.537, 0.403, 17.613], [9.468, 4.5, 21.93], [2.964, 7.994, 23.516], [5.541, 9.725, 20.339], [6.845, 1.283, 18.853], [9.471, 7.993, 21.931], [9.41, 6.376, 15.945], [2.96, 0.993, 23.513], [6.739, 0.996, 22.127], [0.407, 6.27, 14.562], [0.378, 9.743, 22.411], [5.629, 6.244, 22.415], [1.153, 6.339, 18.075], [9.463, 8.022, 19.823], [9.465, 0.999, 21.928], [1.493, 4.495, 22.126], [9.504, 9.747, 23.879], [9.502, 2.747, 23.881], [1.966, 4.822, 19.232], [9.506, 6.245, 23.886], [7.651, 8.183, 14.745], [10.405, 7.92, 18.079], [10.368, 0.764, 16.637], [6.728, 5.216, 18.797], [6.743, 4.496, 22.125], [0.158, 4.276, 14.646], [5.069, 8.503, 17.904], [4.69, 4.692, 18.152], [4.214, 0.994, 21.931], [7.065, 6.244, 23.944], [4.255, 9.746, 23.888], [1.843, 6.346, 16.133], [4.77, 1.002, 19.631], [8.21, 0.995, 23.512], [9.792, 1.341, 18.553], [4.255, 6.242, 23.884], [8.214, 7.994, 23.515], [1.498, 7.994, 22.125], [2.961, 4.492, 23.515], [7.062, 2.747, 23.942], [6.745, 7.993, 22.126], [5.625, 2.746, 22.414], [7.064, 9.743, 23.941], [8.484, 0.786, 19.854], [8.041, 6.764, 19.048], [5.626, 9.744, 22.416], [9.332, 2.36, 15.927], [8.168, 9.459, 19.322], [0.375, 2.745, 22.412], [3.024, 2.201, 19.546], [8.212, 4.495, 23.514], [1.489, 0.994, 22.124], [10.011, 4.312, 19.802], [0.377, 6.246, 22.415], [5.36, 2.846, 20.324], [9.01, 4.394, 16.237], [4.22, 8.0, 21.934], [4.252, 2.744, 23.883], [5.292, 4.236, 13.0], [5.466, 2.476, 15.066], [7.012, 0.744, 12.911], [8.033, 1.055, 13.827], [1.649, 6.394, 11.714], [4.625, 6.372, 14.433], [6.053, 1.686, 12.627], [6.869, 6.255, 12.871], [6.926, 1.599, 16.482], [7.932, 8.137, 16.876], [6.444, 6.339, 17.02], [0.097, 6.27, 20.242], [0.403, 2.619, 20.361], [4.27, 6.507, 16.624], [1.723, 6.897, 12.984], [7.36, 3.829, 17.208], [8.614, 8.673, 12.996], [8.212, 3.981, 12.058], [7.014, 10.028, 12.322], [9.98, 2.34, 13.531], [2.032, 9.384, 14.149], [0.103, 8.4, 14.415], [0.715, 0.696, 14.747]]}, "structure_after_r2SCAN": {"cell_angstrom": [10.5, 10.5, 29.0], "elements": "O Si O Si O O O Si Si Si Si O O O O O O O Si O O O O O O O O Si Si O O O Si Si Si Si O O O O O Si O Si Si O O Si O O O Si Si Si O O Si O O O O O O O O O O Si Si O O Si O O O O Hf O Hf O Hf O O O O O O O Hf O O O O Hf O Hf Hf Hf Hf Hf O O O O O O O O Hf Hf O O O O O O O O Hf Hf O O Hf O Hf O O Hf O Hf O Hf O O Hf O Hf O Hf Hf O Hf O O O O B O B O O O Th Th O O O Th O O Th O O Th Th O O", "tags": "11100011011101111000110011011101001011001111000111100000000100000100000112211211111112122112122122112222121111211122211212222222211211212212112211111111111111111111111", "positions_angstrom": [[9.733, 3.49, 10.106], [5.019, 2.729, 13.318], [7.311, 2.406, 9.944], [8.991, 2.382, 6.159], [5.299, 9.043, 7.058], [9.316, 6.219, 5.073], [2.677, 0.122, 12.468], [10.306, 10.306, 10.285], [4.609, 7.704, 7.641], [0.358, 4.685, 9.955], [4.552, 9.682, 16.642], [3.128, 1.778, 10.437], [9.418, 9.768, 7.42], [1.376, -0.026, 9.896], [7.474, 5.066, 9.736], [2.266, 6.961, 10.534], [4.09, 5.256, 9.512], [3.86, 3.095, 7.946], [1.38, 1.75, 6.518], [6.755, 5.609, 5.065], [3.438, 2.551, 13.014], [4.516, 7.751, 9.257], [10.026, 8.776, 5.072], [5.055, 3.831, 5.806], [4.336, 0.597, 17.41], [9.139, 0.696, 9.506], [8.08, 2.36, 7.513], [3.842, 6.681, 10.271], [7.974, 5.263, 13.017], [4.482, 6.625, 11.719], [10.437, 7.407, 7.27], [3.419, 9.058, 15.643], [5.292, 5.45, 5.739], [2.692, 6.386, 6.09], [2.591, 0.847, 9.229], [8.342, 5.941, 8.698], [10.077, 4.656, 17.654], [9.913, 5.808, 9.244], [0.071, 2.704, 6.431], [8.96, 0.892, 5.454], [1.713, 4.163, 9.26], [2.575, 1.671, 11.978], [0.807, 5.307, 11.405], [5.23, 5.823, 12.904], [9.948, 10.167, 5.922], [8.339, 5.241, 7.258], [8.464, 3.611, 5.24], [7.801, 1.341, 8.792], [10.07, 8.758, 9.763], [10.039, 10.299, 11.88], [5.99, 9.888, 15.934], [4.161, 2.634, 6.424], [5.199, 0.071, 7.573], [8.218, 5.172, 5.639], [0.951, 0.298, 5.92], [2.693, 2.35, 5.752], [10.4, 7.28, 5.64], [2.547, 5.174, 7.183], [3.906, 0.121, 8.551], [7.685, 4.513, 14.382], [8.208, 7.57, 8.539], [5.4, 6.366, 7.106], [3.919, 6.022, 5.056], [6.625, 0.3, 8.28], [1.715, 1.569, 8.081], [1.065, 2.232, 12.052], [4.995, 1.237, 6.447], [9.597, 8.398, 8.27], [3.162, 4.442, 8.511], [3.12, 7.67, 6.984], [1.366, 6.71, 5.238], [8.133, 3.713, 10.398], [2.867, 9.903, 19.612], [1.603, 9.663, 23.745], [1.604, 6.165, 23.75], [7.924, 3.941, 19.488], [3.52, 4.057, 19.607], [1.601, 2.662, 23.746], [3.996, 8.168, 19.609], [9.235, 6.277, 12.908], [1.292, 0.725, 19.353], [-0.042, 9.766, 20.125], [8.58, 10.174, 16.31], [5.143, 6.192, 19.993], [2.732, 7.116, 18.408], [4.008, 4.415, 21.736], [1.298, 0.341, 17.468], [9.258, 4.42, 21.735], [2.754, 7.914, 23.321], [5.351, 9.649, 20.144], [6.618, 1.193, 18.661], [9.261, 7.913, 21.736], [9.273, 6.358, 15.798], [2.75, 0.913, 23.318], [6.529, 0.916, 21.933], [0.244, 6.254, 14.42], [0.168, 9.663, 22.216], [5.419, 6.164, 22.22], [0.959, 6.263, 17.903], [9.285, 7.952, 19.631], [9.254, 0.919, 21.733], [1.283, 4.415, 21.931], [9.294, 9.667, 23.684], [9.292, 2.667, 23.686], [1.761, 4.715, 19.042], [9.296, 6.165, 23.692], [7.449, 8.146, 14.521], [10.242, 7.866, 17.904], [10.154, 0.75, 16.482], [6.56, 5.149, 18.615], [6.533, 4.416, 21.93], [-0.1, 4.262, 14.452], [4.842, 8.437, 17.703], [4.508, 4.617, 17.967], [4.004, 0.914, 21.736], [6.855, 6.164, 23.749], [4.045, 9.666, 23.694], [1.684, 6.254, 15.965], [4.577, 0.926, 19.432], [8.0, 0.915, 23.318], [9.479, 1.346, 18.336], [4.045, 6.162, 23.689], [8.004, 7.914, 23.32], [1.288, 7.914, 21.93], [2.75, 4.412, 23.32], [6.852, 2.667, 23.747], [6.535, 7.913, 21.932], [5.415, 2.666, 22.22], [6.854, 9.663, 23.746], [8.258, 0.712, 19.666], [7.877, 6.695, 18.851], [5.416, 9.664, 22.221], [9.116, 2.334, 15.717], [8.001, 9.39, 19.083], [0.165, 2.665, 22.217], [2.834, 2.127, 19.345], [8.002, 4.415, 23.319], [1.279, 0.914, 21.929], [9.827, 4.225, 19.607], [0.167, 6.166, 22.22], [5.159, 2.773, 20.134], [8.815, 4.364, 16.054], [4.01, 7.92, 21.739], [4.042, 2.664, 23.688], [5.296, 4.222, 12.714], [5.356, 2.51, 14.872], [6.841, 0.738, 12.675], [7.84, 1.068, 13.598], [1.57, 6.434, 11.624], [4.591, 6.24, 14.305], [5.818, 1.624, 12.432], [6.781, 6.277, 12.58], [6.749, 1.551, 16.308], [7.761, 8.078, 16.662], [6.271, 6.301, 16.86], [-0.082, 6.196, 20.048], [0.204, 2.522, 20.166], [4.089, 6.407, 16.455], [1.613, 6.991, 12.866], [7.186, 3.763, 17.039], [8.462, 8.649, 12.816], [8.16, 3.947, 12.008], [6.928, 10.05, 12.032], [9.843, 2.251, 13.368], [1.827, 9.379, 13.964], [-0.112, 8.372, 14.271], [0.542, 0.694, 14.606]]}, "run_times": ["melt and quench of 2 cells with the learned potential PET-MAD, 64 runs (167 atoms): 2,367 to 5,486 s each on 4 vCPUs (AMD EPYC, Intel Xeon).", "r²SCAN relaxation, 128 runs (167 atoms): 151 to 1,305 s each on 16 vCPUs (AMD EPYC, Intel Xeon).", "HSE06 single point, 4 runs (167 atoms): 779 to 1,494 s each on 16 vCPUs (AMD EPYC, Intel Xeon)."]}